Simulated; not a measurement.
{"material": "A free film of cubic (fluorite, Fm-3m) CeO2 with (110) faces, 8 layers of cations thick, at its crystal's own lattice, with 2 × (O replaced by NH) on each face of the cell", "series": ["A free film of cubic (fluorite, Fm-3m) CeO2 with (110) faces, 8 layers of cations thick, at its crystal's own lattice, with both faces ended alike. What changes is the ending."], "method": "Plane-wave PAW DFT in VASP 6.6.1, with static nuclei and a 600 eV cutoff, on a neutral periodic film of Ce16O28N4H4 with 14 Å of vacuum and a dipole correction. It was cut from the crystal's r²SCAN+rVV10 structure (indexed on a cell of 5.427, 5.427 and 5.427 Å at 90.0°, 90.0° and 90.0°), with a face of 5.427 × 7.675 Å at 90.0°. Energies are on a 2×1 k-mesh that is shifted off Γ. Levels are on a 2×2 one with Γ, which can miss a band's edge, and so are HSE06's energies, as differences from r²SCAN+rVV10's. One-shot HSE06 is HSE06's energy and levels on r²SCAN+rVV10's orbitals, without self-consistency. There is no vibrational energy, substrate or electrode. The learned potential PET-MAD, with an electrostatic term of ours, relaxed 519 arrangements of a face on 1 cut of the crystal, with the inside held, and then 48 whole films. With its steps, r²SCAN+rVV10 relaxed 3 structures, and this is the lowest that keeps the phase. The others ended +0.04 and +0.04 eV from it. No larger cell was searched, and no other phase unless the film fell into it. Every atom was free, with no symmetry. The other functionals' values are single points on that structure and on its crystal's. By our own marks, a film keeps its phase if at most a twentieth of its middle layers' bonds break, as few are new, and as vectors they lie within 0.35 Å of the crystal's on average. A bond that moves by over 1.2 Å counts as broken.", "known_errors": ["We have no measured energy for this sort of ending.", "The crystals' ionisation energies in HSE06, one-shot or self-consistent, against 9 from photoemission on oxides and GaN: 7% off on average (our mark is 10%), and 3 are too large in size; the changes between them are 71% off (mark 50%), and 24 of 27 go the right way. This missed our marks.", "A search with twice the effort, from another seed, found a lower form, by over 0.02 J/m², in 3 of 34 films with an ending or moved ions that keep their phase. The largest gain was 0.09 J/m², or 8% of their mean surface energy.", "The records give the forms so found, but a film with no such start may have missed as much.", "With hydrogen on the faces, the levels depend on which of several nearly tied arrangements is lowest. In 33 of our first 94 watered films with several forms, those within 0.1 eV of each other differed by over 0.5 eV in the vacuum's step, and by up to 1.9 eV, or 30% of an ionisation energy.", "In PBEsol, Quantum ESPRESSO's energies for each area differ from VASP's by 1.1% on average, in 82 of our bare films.", "On average over the 20 of our bare CeO2 films that had both, one-shot HSE06 differs from self-consistent HSE06 by 1.1% in the energy for each area, -0.05 eV (-0.7%) in the ionisation energy and +1.02 eV (+32.1%) in the gap."], "thickness_at_the_crystal's_density_nm": 1.53, "r²SCAN+rVV10_phase": "Of the 96 bonds that its middle has as cut, it has broken 0, and it has made 0 new. As vectors they lie 0.05 Å from the crystal's. The coordination there is 8.0. So it keeps its phase.", "energies": {"about": "The film's energy over that of its crystal and the gases, for the area of its two faces, so it's their mean. The cell takes up 4 NH3 and gives off 4 H2O, as free molecules at 0 K.", "surface_energy_J_per_m2": {"r²SCAN+rVV10": 2.424, "r²SCAN": 2.232, "PBEsol": 2.098, "LDA": 2.27, "one-shot HSE06": 2.13, "HSE06": 2.139, "spread_as_percent_of_the_main_value": 13}, "the_compound's_usual_phase": "cubic (fluorite, Fm-3m)", "the_film's_energy_over_that_phase's_crystal_and_the_gases_meV_per_cation": {"r²SCAN+rVV10": 787.7, "r²SCAN": 725.4, "PBEsol": 681.7, "LDA": 737.5, "one-shot HSE06": 692.2, "HSE06": 695.2}, "coverage": "4.80 × (O replaced by NH) per nm²", "energy_of_the_change_from_the_bare_film_eV": {"for": "each (O replaced by NH)", "r²SCAN+rVV10": 1.286, "r²SCAN": 1.319, "PBEsol": 1.227, "LDA": 1.207, "one-shot HSE06": 1.258, "HSE06": 1.262, "methods_agree_on_the_sign": "yes"}}, "r²SCAN+rVV10_stress": {"about": "The film's stress beyond its crystal's, as the mean of its two faces. It's positive where a face would shrink, and x is along the cell's first axis.", "surface_stress_N_per_m": {"xx": -0.99, "yy": 2.53, "xy": 0.0}}, "levels_eV": {"the_top's_vacuum_over_the_bottom's": {"r²SCAN+rVV10": 0.0, "r²SCAN": 0.0, "PBEsol": 0.0, "LDA": 0.0, "HSE06": 0.0}, "about_the_edges": "Against the vacuum beside each face. The film's own edges are its last filled and first empty levels, wherever in the film they lie. The crystal's edges are those of the bulk, placed by the mean potential at the middle layers' cations, so they leave out surface states and confinement.", "the_film's_own_edges": {"r²SCAN+rVV10": {"top": {"ionisation_energy": 4.51, "electron_affinity": 3.3}, "bottom": {"ionisation_energy": 4.51, "electron_affinity": 3.3}, "gap": 1.21}, "one-shot HSE06": {"top": {"ionisation_energy": 4.79, "electron_affinity": 1.58}, "bottom": {"ionisation_energy": 4.79, "electron_affinity": 1.58}, "gap": 3.21}, "HSE06": {"top": {"ionisation_energy": 5.02, "electron_affinity": 2.68}, "bottom": {"ionisation_energy": 5.02, "electron_affinity": 2.68}, "gap": 2.34}}, "the_crystal's_edges": {"r²SCAN+rVV10": {"top": {"ionisation_energy": 5.51, "electron_affinity": 3.33}, "bottom": {"ionisation_energy": 5.51, "electron_affinity": 3.33}, "gap": 2.18}, "one-shot HSE06": {"top": {"ionisation_energy": 6.05, "electron_affinity": 1.61}, "bottom": {"ionisation_energy": 6.05, "electron_affinity": 1.61}, "gap": 4.44}, "HSE06": {"top": {"ionisation_energy": 6.21, "electron_affinity": 2.72}, "bottom": {"ionisation_energy": 6.21, "electron_affinity": 2.71}, "gap": 3.5}}, "change_in_the_crystal's_ionisation_energy_from_the_bare_film_as_the_faces'_mean": {"r²SCAN+rVV10": 0.0, "one-shot HSE06": 0.01, "HSE06": 0.09, "methods_agree_on_the_sign": "too close to tell"}}, "r²SCAN+rVV10_structure": {"about": "Coordinations are Hoppe's effective ones, with their weighted bond lengths. An anion's charge is Bader's, with its hydrogens'. A face's anions are those down to 1.2 Å under its outer layer of cations.", "space_group_within_0.05_A": "P2_1/c", "its_cut_leaves_two_like_faces": true, "the_crystal": {"coordination": 8.0, "bond_A": 2.35, "bader_charge_e": 2.38, "anions": ["8 O on 4 cations at 2.35 Å, -1.19 e"]}, "layers_of_cations_from_the_top": {"coordination": [6.0, 7.9, 8.0, 8.0, 8.0, 8.0, 7.9, 6.0], "bond_A": [2.303, 2.368, 2.35, 2.35, 2.35, 2.35, 2.368, 2.303], "bader_charge_e": [2.27, 2.35, 2.38, 2.38, 2.38, 2.38, 2.35, 2.27]}, "spacings_between_them_A": [1.755, 1.991, 1.883, 1.944, 1.883, 1.991, 1.755], "their_changes_from_the_crystal's_percent": [-8.6, 3.8, -1.8, 1.3, -1.8, 3.8, -8.5], "each_face's_anions_and_any_foreign_ones_inside": {"top": ["2 NH on 3 cations at 2.43 Å, -1.02 e", "2 O on 3 cations at 2.29 Å, -1.18 e"], "bottom": ["2 NH on 3 cations at 2.43 Å, -1.02 e", "2 O on 3 cations at 2.29 Å, -1.18 e"]}, "cell_A": [[5.427, 0.0, 0.0], [0.0, 7.675, 0.0], [0.0, 0.0, 29.0]], "fractional_positions": {"H": "0.0865 0.0013 0.7586; 0.9174 0.5014 0.7585; 0.4174 0.2518 0.2415; 0.5863 0.7517 0.2414", "N": "0.2480 0.0013 0.7402; 0.7558 0.5015 0.7402; 0.2558 0.2519 0.2599; 0.7478 0.7517 0.2598", "O": "0.2726 0.5015 0.7286; 0.7311 0.0016 0.7285; 0.2537 0.2432 0.6657; 0.7495 0.7432 0.6656; 0.2538 0.7598 0.6656; 0.7494 0.2598 0.6656; 0.7512 0.0012 0.6005; 0.2515 0.5012 0.6005; 0.2516 0.0019 0.5981; 0.7511 0.5020 0.5981; 0.7510 0.2494 0.5333; 0.2515 0.7494 0.5333; 0.2511 0.2538 0.5328; 0.7514 0.7538 0.5328; 0.7511 0.4996 0.4672; 0.2513 0.9995 0.4672; 0.2510 0.5038 0.4667; 0.7514 0.0038 0.4667; 0.2513 0.2512 0.4018; 0.7516 0.7512 0.4018; 0.7516 0.2522 0.3995; 0.2512 0.7522 0.3994; 0.2493 0.4935 0.3344; 0.7537 0.9936 0.3344; 0.2494 0.0100 0.3343; 0.7536 0.5100 0.3343; 0.2310 0.7518 0.2714; 0.7726 0.2517 0.2714", "Ce": "0.5017 0.2515 0.7276; 0.5018 0.7515 0.7276; 0.9977 0.0015 0.6671; 0.0054 0.5015 0.6671; 0.5015 0.2515 0.5985; 0.5013 0.7515 0.5985; 0.0020 0.0016 0.5335; 0.0005 0.5016 0.5335; 0.5005 0.2516 0.4665; 0.5020 0.7517 0.4665; 0.0015 0.5017 0.4015; 0.0013 0.0017 0.4015; 0.5054 0.2518 0.3329; 0.4977 0.7518 0.3328; 0.0016 0.5017 0.2724; 0.0017 0.0018 0.2723"}}, "run_times": ["a crystal's r²SCAN+rVV10 relaxation in VASP, with steps from PET-MAD (12 atoms): 352 s on 16 vCPUs (AMD EPYC).", "a search of the faces with the learned potential PET-MAD, 5 runs (48 to 52 atoms): 193 to 408 s each on 16 vCPUs (AMD EPYC, Intel Xeon).", "a film's r²SCAN+rVV10 relaxation in VASP, with steps from PET-MAD, 4 runs (48 to 52 atoms): 707 to 1,278 s each on 16 vCPUs (AMD EPYC, Intel Xeon).", "relaxations with the learned potential PET-MAD, 2 runs (48 to 52 atoms): 33 to 60 s each on 8 vCPUs (AMD EPYC, Intel Xeon).", "a film's single points in VASP, in r²SCAN+rVV10, r²SCAN, PBEsol and the LDA, with Bader's charges by critic2, 2 runs (48 to 52 atoms): 1,208 to 1,536 s each on 16 vCPUs (AMD EPYC).", "a film's one-shot HSE06 single point in VASP, after one in r²SCAN+rVV10, 2 runs (48 to 52 atoms): 987 to 1,066 s each on 16 vCPUs (AMD EPYC).", "a film's HSE06 single point in VASP, after one in r²SCAN+rVV10, 2 runs (48 to 52 atoms): 6,214 to 6,341 s each on 32 vCPUs (AMD EPYC, Intel Xeon).", "a crystal's single points in VASP, in r²SCAN+rVV10, r²SCAN, PBEsol and the LDA, with Bader's charges by critic2 (12 atoms): 156 s on 8 vCPUs (AMD EPYC).", "a crystal's one-shot HSE06 single point in VASP, after one in r²SCAN+rVV10, 2 runs (12 atoms): 147 to 158 s each on 8 vCPUs (AMD EPYC).", "a crystal's HSE06 single point in VASP, after one in r²SCAN+rVV10 (12 atoms): 1,293 s on 16 vCPUs (AMD EPYC).", "a crystal's single points in VASP, in r²SCAN+rVV10, r²SCAN, PBEsol and the LDA, with Bader's charges by critic2 (12 atoms): 230 s on 16 vCPUs (AMD EPYC).", "a crystal's HSE06 single point in VASP, after one in r²SCAN+rVV10 (12 atoms): 1,043 s on 32 vCPUs (AMD EPYC).", "a molecule's r²SCAN+rVV10 relaxation in VASP, and its single points in the other functionals, 2 runs (3 to 4 atoms): 344 to 457 s each on 16 vCPUs (AMD EPYC, Intel Xeon)."]}